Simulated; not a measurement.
{"step": "HCO* → CO* + H*", "face": "Ir(211)", "about": "Part of a network of reactions for the thermal atomic layer deposition of Ir on itself. The slab was cut from the crystal at rev-vdW-DF2's lattice (a = 3.859 Å), and is 8.5 Å thick, with its lowest 50% of atoms held. It has (111) terraces three atoms wide, between (100) steps. In rev-vdW-DF2's tests of this slab with Cl, CO and an adatom, a finer k-mesh than the energies' moved an energy of adsorption by up to 0.008 eV (0.4%), a wider cell (where the site was the same) by 0.009 eV (0.5%), and more held layers by 0.02 eV (1.2%), where the percentages are of those energies' mean size.", "method": "Plane-wave PAW DFT in our DFT code. rev-vdW-DF2 made the structures and vibrations, from starts that learned potentials proposed, and r²SCAN+rVV10, optB88-vdW and RPBE are single points on those structures. optB88-vdW is close kin to rev-vdW-DF2, so their agreement shows little, and RPBE has no dispersion, so it binds large fragments too weakly. A star marks what is adsorbed. Each fragment is alone in its cell on a clean face, where a film that grows is crowded and rough. Energies are electronic, with no zero-point energy unless they say so. The slab is Ir72, with its lowest 36 atoms held, in a cell of 1.09 nm² by 25 Å, with a dipole correction. Its k-mesh is 2×2 shifted for structures and 3×3 shifted for energies, which are extrapolated from a Gaussian smearing of 0.2 eV. Each energy had a search for lower electronic states. rev-vdW-DF2's also tested for a magnet, and the other methods have spin only where it found one. Wavenumbers are with the slab held still, so by the reduced mass the stretch of a bond to one of its atoms is too low, by up to about half where that atom is much the lighter. Reactants and products are each at their lowest found, and apart, from runs that aren't among those timed here. Atoms count as bonded within 1.22 times the sum of their covalent radii plus 0.1 Å, and hollows of different stacking aren't told apart.", "search": "The learned potential PET-MAD began 18 scans and 40 guesses with the bonds half made, and refined the lowest, which it also tried at 24 other places. Another learned potential climbed from 32 copies of the lowest tops. DFT tried 4 of the lowest paths, and a lower one may exist. Moves between sites and conformers are taken to be faster than the step. One calculator jumped between all these structures, which is the likely cause of any warning on its trajectory's energy.", "known_errors": ["Against 15 barriers of small molecules on Ru, Rh, Ir and NiAl, derived from measurements (three are those of functionals that match molecular beams, one of them RPBE), the mean absolute error was 0.41 eV (46% of the mean size) in rev-vdW-DF2, 0.50 (55%) in r²SCAN+rVV10, 0.35 (39%) in optB88-vdW and 0.16 (18%) in RPBE. On average rev-vdW-DF2 put the 7 from the gas 0.56 eV (77%) too low, the 5 splittings on the surface 0.29 eV (31%) too low and the 3 recombinations 0.28 eV (22%) too high. In rev-vdW-DF2, 29 differences between them of over 0.2 eV (0.87 on average) were 58% off, and 86% had the right sign. So rev-vdW-DF2 missed our pass mark (0.2 eV and 25%, with differences under 50% off and 85% right in sign). RPBE met it. Trends between faces are barely tested. No measured case had a halogen, a precursor or a large ligand, or was on Mo or a silicide.", "A random 162 steps were searched again on PET-MAD alone, about three times as hard and from another seed. In rev-vdW-DF2 its top was over 0.1 eV lower (about 14% of a typical barrier) in 24, and that much higher in 11. Only 10 of the lower ones were converged saddles that lead to the products, and those were at most 0.5 eV lower.", "As a test of the program alone, VASP made r²SCAN+rVV10 single points on the same structures for 1099 steps of smaller fragments without spin. Its barriers differed from our DFT code's by a mean 0.004 eV (0.6% of their mean size), and by at most 0.03."], "outcome": "The top is a saddle that was converged on DFT's forces, with a negative curvature along its mode. DFT relaxations from its two sides gave the structures before and after it. Those could stop at 0.05 eV/Å, so either may be a shelf and no true minimum. The saddle's mode hardly changes the reacting C–H distance, so it's mainly another motion, such as a turn, a slide or an approach to the slab.", "top_above_the_reactants_eV": {"rev-vdW-DF2": 0.52, "r²SCAN+rVV10": 0.57, "optB88-vdW": 0.52, "RPBE": 0.43, "range": "0.14 eV, 27% of their mean size (0.05 eV without RPBE)"}, "reaction_energy_eV": {"rev-vdW-DF2": -1.12, "r²SCAN+rVV10": -1.26, "optB88-vdW": -1.09, "RPBE": -1.25, "range": "0.17 eV, 14% of their mean size (0.17 eV without RPBE)", "signs": "agree"}, "rates": {"about": "By transition-state theory, at kT/h over the highest in free energy of the top and the two sides, with no tunnelling, diffusion or count of equivalent paths. Where two fragments meet, a constant is per site, and is to be multiplied by both coverages. The adsorbate's atoms vibrate harmonically on a rigid slab, with imaginary modes and those under 50 cm⁻¹ raised to that, which understates the entropy of what is loosely bound.", "°C": [200, 300, 400], "forward": {"rev-vdW-DF2_zero_point_change_to_the_top_eV": -0.07, "rev-vdW-DF2_prefactor_over_the_top_at_300_°C_per_s": "4.5e+13", "log10_rate_constant_per_s": {"rev-vdW-DF2": [8.8, 9.7, 10.4], "r²SCAN+rVV10": [8.3, 9.3, 10.0], "optB88-vdW": [8.8, 9.7, 10.4], "RPBE": [9.7, 10.5, 11.0], "range": [1.4, 1.2, 1.0], "range_without_RPBE": [0.5, 0.4, 0.4]}}, "backward": {"rev-vdW-DF2_zero_point_change_to_the_top_eV": 0.03, "rev-vdW-DF2_prefactor_over_the_top_at_300_°C_per_s": "7.7e+12", "log10_rate_constant_per_s": {"rev-vdW-DF2": [-4.9, -1.8, 0.4], "r²SCAN+rVV10": [-7.0, -3.5, -1.0], "optB88-vdW": [-4.6, -1.5, 0.7], "RPBE": [-5.4, -2.2, 0.1], "range": [2.4, 2.0, 1.7], "range_without_RPBE": [2.4, 2.0, 1.7]}}}, "in_rev-vdW-DF2": {"apart": {"HCO*": "C to 1 Ir; O to 1 Ir", "CO*": "C to 1 Ir", "H*": "H to 2 Ir"}, "along_the_path": {"before": {"eV_against_the_top_on_the_structures_mesh": -0.01, "parting_C1–H2_Å": 1.14, "bonded": "C to 1 Ir"}, "top": {"eV_against_the_top_on_the_structures_mesh": 0.0, "parting_C1–H2_Å": 1.15, "bonded": "C to 1 Ir"}, "after": {"eV_against_the_top_on_the_structures_mesh": -1.02, "parting_C1–H2_Å": 2.32, "bonded": "C to 1 Ir; H to 1 Ir"}}, "at_the_top": {"bonds_to_the_slab_Å": {"C1–Ir(s)": [1.95]}, "own_bonds_Å": {"C1–H2": 1.15, "C1–O3": 1.2}, "bader_charge_e": -0.12, "bader_charges_e": {"C1": 0.83, "H2": 0.09, "O3": -1.04}, "work_function_eV": {"clean": 5.53, "with_it": 5.53}, "d_band_centre_of_the_bonded_atoms_when_clean_eV": -1.9, "largest_move_of_a_slab_atom_Å": 0.07, "wavenumbers_cm-1": "172i 32 72 218 376 633 1032 1744 2465", "structure_Å": "C1 0.00 0.00 1.77; H2 -0.67 -0.73 2.36; O3 0.72 0.80 2.30; Ir(s) -0.62 -0.69 0.06"}}, "run_times": ["a search for a fragment's poses with the learned potential PET-MAD (75 atoms): 205 s on 16 vCPUs (Intel Xeon).", "a search for a step's saddles with the learned potential PET-MAD (75 atoms): 1,330 s on 16 vCPUs (Intel Xeon).", "rev-vdW-DF2 search for a saddle and its ends in our DFT code, with the learned potential PET-MAD choosing the steps, 2 runs (75 atoms): 614 to 812 s each on 16 vCPUs (AMD EPYC, Intel Xeon).", "rev-vdW-DF2 relaxation of a slab in our DFT code (72 atoms): 37 s on 16 vCPUs (AMD EPYC).", "rev-vdW-DF2 single point on a slab in our DFT code, with a search for lower electronic states, 3 runs (72 to 75 atoms): 23 to 459 s each on 16 vCPUs (AMD EPYC, Intel Xeon).", "r²SCAN+rVV10 single point on a slab in our DFT code, with a search for lower electronic states, 2 runs (72 to 75 atoms): 120 to 478 s each on 16 vCPUs (AMD EPYC, Intel Xeon).", "optB88-vdW single point on a slab in our DFT code, with a search for lower electronic states, 2 runs (72 to 75 atoms): 48 to 73 s each on 16 vCPUs (AMD EPYC).", "RPBE single point on a slab in our DFT code, with a search for lower electronic states, 2 runs (72 to 75 atoms): 37 to 142 s each on 16 vCPUs (AMD EPYC).", "searches for saddles and their ends with a learned potential, and not DFT (75 atoms): 25 s on one shared H100.", "rev-vdW-DF2 force constants of an adsorbate by finite differences in our DFT code (75 atoms): 267 s on 16 vCPUs (AMD EPYC)."]}